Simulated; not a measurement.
{"formula": "LaAsO", "space_group": "P2_1/m", "property": "optical response and colour of a metal", "method": {"name": "r²SCAN", "program": "dft", "known_error": "In our tests on 21 metals, its reflectance near 633 nm missed the measured one by 4 percentage points in the median, but by 19 to 28 in copper, TiN and AuAl₂, and in an earlier test by 38 in VN."}, "notes": ["The spectrum is that of independent particles, without local fields or spin–orbit coupling. The free electrons' damping isn't calculated, but taken as 0.1 eV. The transitions between bands are smeared by 0.1 eV, and their lifetimes, which would smooth peaks and dips, are left out.", "A reflectance is a flat surface's at normal incidence, and the colour is that of its mirror reflection in daylight. They and ε are means over polarisations. The film is free-standing and has that mean ε, and the sunlight is AM1.5G. The sphere is far smaller than the wavelength, and a value for a range is a mean over photon energy. The dip is the lowest clear local minimum from 390 to 750 nm, and its place is only rough.", "r²SCAN misplaces the f levels of La, so the transitions from or to them are unreliable.", "The lowest plasmon is taken as the first energy at which ε₁ rises through zero with an ε₂ under 2, or under 5 if that zero is sharp. The strongest peak of energy loss can lie far higher. Over 8 eV ε₁ often grazes zero, so the plasmon can be many eV wide, and another zero could have counted. Its energy hasn't been tested against measurement."], "caution": "The crystal's structure or ground state is in some doubt; see the notes after the results.", "structure": {"cell": {"a": 4.257, "b": 4.064, "c": 7.303, "beta": 100.55}, "sites": [["La", "2e", 0.2032, 0.25, 0.3354], ["As", "2e", 0.3696, 0.25, 0.9246], ["O", "2e", 0.7478, 0.25, 0.4931]], "relaxed_in": "r²SCAN", "starting_structure": "a calculated one from the Alexandria database"}, "values": {"unscreened_plasma_energy_of_free_electrons_eV": 2.08, "least_unscreened_plasma_energy_over_polarisations_eV": 0.36, "polarisation_of_plasmon_and_onset": "in the direction in which the crystal conducts best", "lowest_plasmon_eV": 14.11, "interband_onset_eV": null, "reflectance_percent": {"450 nm": 28, "550 nm": 21, "633 nm": 18, "650 nm": 19}, "permittivity_at_633_nm": {"ε1": 5.4, "ε2": 1.3}, "dip_in_reflectance": {"wavelength_nm": 620, "reflectance_percent": 18}, "interband_ε2": {"0.5 eV": 32, "0.75 eV": 17, "1 eV": 4.0, "1.25 eV": 1.5, "1.5 eV": 1.1, "2 eV": 1.2, "3 eV": 5.0, "5 eV": 8.7}, "colour_CIELAB": {"L*": 53, "a*": 0, "b*": -12, "C*": 12}, "sunlight_absorbed_by_an_opaque_piece_percent": 68, "daylight_through_a_10_nm_film_percent": 79, "width_of_hyperbolic_range_eV": 0.93, "absorption_of_a_small_sphere_in_water_um2_per_um3": {"400 to 700 nm": 5.0, "700 to 1350 nm": 9.4}, "mean_interband_ε2_from_800_to_2500_nm": 9.5}, "ground_state": {"method": "r²SCAN", "program": "dft", "energy_above_hull_meV_per_atom": 20, "magnetic_order": "none"}, "notes_on_the_results": {"notes": ["The free electrons' plasma energy is 2.08 eV (3.4 along b, 1.2 at 3° from a and 0.4 nearly perpendicular to the ab plane). The plasmon is given for light polarised in the direction in which the crystal conducts best. That polarisation's ε₁ first rises through zero at 1.82 eV, but with an ε₂ of 2.3 that is too damped to count as a plasmon. With such a loss a zero counts only if its width is under a fifth of its energy, and this one's width is 0.42 eV. The lowest zero that is sharp, or has little loss, is the plasmon at 14.11 eV.", "Up to 8 eV, the mean ε₂ of the transitions between bands has local peaks of 10 at 3.6 eV and 9.1 at 5.1 eV. For light polarised in the direction in which the crystal conducts best, the ε₂ of the transitions between bands is already over 1 at 0.3 eV, the lowest energy that is looked at, so no onset is given. A clear window, in which it stays under 1 just above the plasmon, is looked for only where the plasmon lies under 5 eV.", "At 633 nm, by axis, ε is 1.5 + 2.1i along b, 6.4 + 1.0i at 8° from a and 8.2 + 0.79i nearly perpendicular to the ab plane. Depending on the polarisation, the reflectance runs from 11 to 23%, a contrast of 12 points.", "Between 0.5 and 5 eV, a small sphere of it in water absorbs with its most prominent peak at 1.58 eV, where its cross-section for each volume is 25 μm² per μm³ and ε is −3.4 + 2.3i for the polarisation that absorbs most. By 5 eV that cross-section has risen further, to 36. The sphere's plasmon needs ε₁ near −3.5 and a small ε₂.", "From 0.71 eV to 1.64 eV the crystal is hyperbolic: ε₁ is negative for one polarisation and positive for another, and in both larger in size than ε₂. The loss matters least at 1.24 eV, where ε is −14 + 3.4i along b and 8.0 + 0.21i at 21° from c. Its lower end is set by the negative ε₁, and just beyond it ε is −58 + 59i along b. Its upper end is set by the negative ε₁, and just beyond it ε is −2.2 + 2.3i along b.", "The remaining notes are on the crystal's structure and ground state.", "Started from a learned potential's guess instead, DFT relaxes the crystal into another form, with space group Cmcm and 20.19 Å³ per atom, which is 20 meV per atom lower.", "Another structure of this formula, one from Alexandria in space group Cmcm, lies 20 meV per atom below the crystal.", "The ground state's bands, in r²SCAN, touch or overlap only slightly, and that functional can close a real gap."]}, "run_times": {"this_property": ["r²SCAN single point with independent-particle optics (6 atoms, 480 k-points, 60 empty bands): 51 min on 4 vCPUs (AMD EPYC)."]}}